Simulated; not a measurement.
{"formula": "Na3Mn2US6", "space_group": "C2/m", "property": "effective masses", "method": {"name": "r²SCAN without spin–orbit coupling or phonons, as the bare bands' conductivity masses, averaged over each edge's carriers at 300 K", "program": "The DFT code and BoltzTraP2 26.3.1"}, "notes": ["A carrier's mass is the harmonic mean over directions.", "The distance to the next band is the least at one k-point, among the states within 0.1 eV of the edge.", "A density-of-states mass is that of one band with both spins which would hold as many carriers.", "The moments are held in their order, which a real crystal may have lost at 300 K. Another order, even of nearly the same energy, can halve or double a heavy mass.", "In reality an actinide's 5f bands are much changed by spin–orbit coupling and by correlation, which are left out, so the figures for any edge that is made of them are only a rough guide.", "Coordinates of k are in the reciprocal axes of the conventional cell.", "The remaining notes are on the crystal's structure and ground state.", "A partly filled 5f shell has several states in r²SCAN, and a calculation can end in one that is up to 0.1 eV per atom above the lowest, with another gap and another ranking of the magnetic orders.", "The ground state's moments on uranium are the spins alone, without the orbital moments that spin–orbit coupling brings. The real moments on uranium, and their order, may be quite different, or they may vanish.", "r²SCAN puts the filled 5f levels of uranium too high and the empty ones too low, so the real gap may be much wider than r²SCAN's.", "With spin–orbit coupling a gap in r²SCAN is usually too narrow, so it needn't be nearer the real one than the gap without.", "r²SCAN can choose the wrong magnetic order, or give one to a crystal that really has none."], "caution": "Some of these results are doubtful; see the notes after them.", "structure": {"cell": {"a": 6.548, "b": 11.342, "c": 6.959, "beta": 108.25}, "sites": [["Na", "2a", 0, 0, 0], ["Na", "4g", 0, 0.3325, 0], ["Mn", "4h", 0, 0.1666, 0.5], ["U", "2d", 0, 0.5, 0.5], ["S", "4i", 0.2381, 0, 0.7194], ["S", "8j", 0.2407, 0.3324, 0.7198]], "relaxed_in": "r²SCAN", "starting_structure": "a calculated one from the Alexandria database"}, "values": {"electron_mass_mₑ": 8.8, "electron_masses_by_direction_mₑ": {"at 9° from [101]": 5.9, "along b": 10, "at 5° from [10−1]": 14}, "electron_density_of_states_mass_mₑ": 8.8, "effective_density_of_conduction_states_at_300_K_per_cm3": 6.6e+20, "conduction_bottom_at": "zone-boundary point k = (0, 0, 0.5)", "distance_to_the_next_conduction_band_of_its_spin_eV": 0.01, "distance_to_the_conduction_bottom_of_the_other_spin_eV": 0.34, "hole_mass_mₑ": 3.8, "hole_masses_by_direction_mₑ": {"at 3° from [101]": 2.9, "along b": 3.0, "at 7° from [10−1]": 10}, "hole_density_of_states_mass_mₑ": 5.3, "effective_density_of_valence_states_at_300_K_per_cm3": 3.1e+20, "valence_top_at": "zone-boundary point k = (0, 1, 0)", "distance_to_the_next_valence_band_of_its_spin_eV": 0.03, "distance_to_the_valence_top_of_the_other_spin_eV": 0.0}, "ground_state": {"method": "r²SCAN", "program": "dft", "energy_above_hull_meV_per_atom": 0, "magnetic_order": "ferrimagnetic", "kind_of_order_is_decided_in_this_method": false}, "notes_on_the_results": {"notes": ["The gap of these bands, 1.23 eV, is well under HSE06's, 2.20, so their edges may be other states than the real ones, or have other shapes.", "The remaining notes are on the crystal's structure and ground state.", "The magnetic order is undecided, since the lowest states are too close to rank with confidence.", "The gap depends on the order: in r²SCAN and on the same k-points, another state, with opposed spins and no net moment, has a gap that is 0.05 eV wider."], "on_the_method": {"known_error": "We have no test on magnets or on bands as narrow as its electrons' and holes', whose masses depend strongly on the functional, and whose real carriers often hop as small polarons."}}, "run_times": {"this_property": ["r²SCAN single point with band energies, 5 runs (12 atoms, 192 k-points, spin-polarised): from 31 s (bands at 265 k-points) to 1.7 min (bands at 320 k-points) on 16 vCPUs, summing to 6.2 min.", "BoltzTraP2, band interpolation and Boltzmann transport (12 atoms, 13 bands, 603 irreducible k-points): 9 s on 4 vCPUs (AMD EPYC).", "Together these used 1.7 vCPU-hours."]}}